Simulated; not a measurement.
{"formula": "ZrSnSe4", "space_group": "Imm2", "property": "piezoelectric response", "method": {"name": "r²SCAN+rVV10, from the Berry phases and stresses of strained cells, the Born charges and the vibrations at Γ, at 0 K, with the response to a field in r²SCAN", "program": "dft", "known_error": "In our tests of r²SCAN on three crystals like wurtzite, d₃₃ was 2 to 20% from the measured one, and a soft crystal's coefficients, or those whose electrons' and atoms' parts largely cancel, can be much further off."}, "notes": ["The coefficients are the independent ones of one domain, in Voigt's notation, with x along a and y in the plane of a and b. e is for a held strain, and d for a free crystal. Both change sign in the inverted crystal.", "The values leave out spin–orbit coupling."], "caution": "Some of these results are doubtful; see the notes after them.", "values": {"largest_longitudinal_e_C_per_m2": 0.56, "largest_longitudinal_d_pC_per_N": 19.2, "largest_shear_d_pC_per_N": 17.8, "size_of_hydrostatic_d_pC_per_N": 16.8, "largest_longitudinal_g_mV_m_per_N": 210, "largest_thickness_coupling_k2_percent": 11.3, "largest_shear_thickness_coupling_k2_percent": 7.1, "largest_clamped_film_e31f_C_per_m2": 0.39, "largest_harvesting_figure_GPa": 1.7, "e_C_per_m2": {"e15": 0.05, "e24": 0.03, "e31": -0.15, "e32": 0.31, "e33": 0.56}, "d_pC_per_N": null, "elastic_constants_GPa": {"C11": 98.0, "C12": 18.0, "C13": 13.3, "C22": 85.1, "C23": 11.0, "C33": 31.2, "C44": 2.9, "C55": 16.2, "C66": 25.5}}, "structure": {"cell": {"a": 3.801, "b": 5.611, "c": 14.906}, "sites": [["Zr", "2a", 0, 0, 0], ["Sn", "2a", 0, 0, 0.317], ["Se", "2b", 0, 0.5, 0.3698], ["Se", "2b", 0, 0.5, 0.946], ["Se", "4d", 0, 0.2901, 0.6108]], "relaxed_in": "r²SCAN+rVV10", "starting_structure": "a calculated one, made by putting other elements into a structure from the Materials Project or the Crystallography Open Database and relaxing it with the learned potential PET-OMat"}, "ground_state": {"method": "r²SCAN+rVV10", "program": "dft", "energy_above_hull_meV_per_atom": 58, "magnetic_order": "none"}, "notes_on_the_results": {"notes": ["Strain coefficients, for a free crystal, as calculated but too unsure to count: d₁₅ = 2.8, d₂₄ = 9.8, d₃₁ = −4.6, d₃₂ = 2.1 and d₃₃ = 19.2 pC/N.", "The longitudinal e is largest in size along c, at +0.56 C/m². Of that, +0.13 comes from the electrons with the atoms held, and +0.43 from the atoms' shifts, to which the vibration at 102 cm⁻¹ (49% Se and 45% Sn, by kinetic energy) gives +0.25.", "A plate's most nearly longitudinal thickness vibration has a coupling k² of up to 11.3%, with the plate's normal along c. Along it, the static permittivity with the cell held is 9.0, and the stiffness against stretching is 31 GPa. A shear thickness vibration's k² is up to 7.1%, with the normal along (x, y, z) = (0.46, 0.00, 0.89). Its motion is along (x, y, z) = (−0.65, 0.00, 0.76), with an e of 0.37 C/m² in size and a stiffness at zero field of 18.4 GPa. The static permittivity along that normal is 11.1.", "In a film that its substrate holds in the plane, the transverse coefficient e₃₁,f, which is the charge on its faces for a stretch in the plane, is up to 0.39 C/m² in size, with the film's normal along (x, y, z) = (0.00, 0.11, 0.99). With that normal, e₃₁,f is −0.39 C/m² for a stretch along (x, y, z) = (1.00, 0.00, 0.00), against +0.09 for one across that. Of the −0.39, −0.32 comes from the electrons with the atoms held, and −0.07 from the atoms' shifts, to which the vibration at 102 cm⁻¹ (49% Se and 45% Sn, by kinetic energy) gives −0.10. The harvesting figure e₃₁,f²/ε is up to 1.7 GPa, with the normal along c, where the film's relative permittivity is 10.1.", "The strain coefficients d are too unsure to count one by one, since together they would change by more than a quarter with C₁₁, C₂₂, … C₆₆ each 1 GPa stiffer and the vibrations stiffer by their likely error. Most of that change comes from the vibrations, the lowest of which is at 47 cm⁻¹. The largest longitudinal d is less sensitive, and is 19.2 pC/N in size, with the field along c. A plate's largest voltage coefficient g is less sensitive, and is 210 mV m/N in size, with the field along c. The largest shear coefficient is less sensitive, and is 17.8 pC/N in size, with the field along (x, y, z) = (0.60, 0.00, 0.80). The hydrostatic coefficient, which is the polarisation that an equal pressure on all sides gives, is less sensitive, and is 16.8 pC/N in size. For a field along the polar axis, in whichever sense gives the larger result, the least of the three principal strain coefficients is −4.6 pC/N.", "The remaining notes are on the crystal's structure and ground state.", "In r²SCAN+rVV10, a gap as narrow as this crystal's is often half the real one, or less."]}, "run_times": {"this_property": ["r²SCAN+rVV10 finite-difference Γ-point phonons with their ground state (6 atoms, 200 k-points): 3.1 min on 4 vCPUs (Intel Xeon 6975P-C).", "r²SCAN DFPT permittivity and Born charges with their ground state (6 atoms, 200 k-points, 1,350-point k-mesh for the density and further k-points of its own for the field's response): 81 s on 16 vCPUs (AMD EPYC).", "r²SCAN+rVV10 single point with Berry-phase polarisation, 7 runs (6 atoms, 12×12×12 k-mesh): 79 s to 3.7 min each on 4 vCPUs, summing to 13 min.", "Together these used 85 vCPU-minutes."]}}